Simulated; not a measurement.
{"property": "capture of carriers at a defect's level", "host": "4H-SiC", "formula": "SiC", "space_group": "P6_3mc", "defect": "F on a site of C next to N on a site of C", "symbol": "F_C–N_C", "level": "(+3/+2)", "lies_on": "the hexagonal site of C and the quasi-cubic site of C", "method": "Every value is calculated by DFT, and not measured, in our plane-wave PAW DFT code. Each is under its method's name: the screened hybrid HSE06; DD-r²SCAN, which is r²SCAN with a share of 1/ε∞ = 0.151 of unscreened exact exchange; the middle-range hybrid HISS; or plain r²SCAN, whose gap is too narrow. The cell has 160 sites, on r²SCAN's lattice, with a shifted 2×2×2 k-mesh and smooth cutoffs centred on 510 eV (HSE06 and HISS) and 570 eV (DD-r²SCAN and r²SCAN). Each charge's start came from a search of many sites, shapes and spins in r²SCAN and HSE06, on an earlier build. HSE06 relaxed those starts. To find two states that a downhill path joins, one charge's structure is then given the other charge and relaxed. Each method relaxed both states at those spins, and followed each along the line through the minima, with closed shells kept unpolarised. Lower electronic states were searched for at both minima's structures, and not at the other points. The points take a looser SCF tolerance than the default, which moved a test's energy by under 0.2 meV. Where the carrier leaves its orbital on the defect, the difference of the two curves is extended as a straight line. Levels have Kumagai and Oba's correction (Phys. Rev. B 89, 195205), and count from that method's own band edges. The ions beyond the cell are added, as a second vibration that a point charge displaces, to the relaxation energies, Huang–Rhys factors, light, barriers and cross-sections. Cross-sections follow Alkauskas, Yan and Van de Walle (Phys. Rev. B 90, 075202), on each method's anharmonic curves. All take HSE06's electron–phonon coupling with the bands within 26 meV of the edge, uncorrected for the cell's charge, and a point charge's Sommerfeld factor at HSE06's harmonic mean mass. That analysis is by our own code. There is no spin–orbit coupling, dispersion term, vibrational entropy or narrowing of the gap by vibrations.", "lab_check": {"result": "This kind missed most of the marks that were set before it was compared with measurements. Only its levels passed. The figures are HSE06's, mostly for Si, Ge and GaN, and no gate oxide or silicon nitride was checked.", "levels": "Passed in HSE06 and DD-r²SCAN, and missed in the other two. 55 of 57 were found, and missed by 0.13 eV on average (10% of the gap), and by up to 0.67. DD-r²SCAN's missed by 0.13, HISS's by 0.18 and r²SCAN's by 0.28. Differences within a host missed by 0.14 eV, which is 90% of their mean size, though those over 0.2 eV had the right sign in 93% of pairs. The only three in oxides (Ga₂O₃ and ZnO) were all about 0.4 eV too shallow (34 to 71% of their depth). HSE06's gaps of GaN and AlN are 8% too narrow, and the other hybrids' 5 to 16% too wide. Oxides' gaps may be further off.", "relaxation_energies": "Missed. 20 were too large by 0.17 eV on average (53% of the measured mean), as an offset and not a factor, and the other hybrids' were larger still. In GaN about 0.07 eV of that comes from how the measured ones are defined. Changes within a host were good to 28%, and those over 0.1 eV had the right sign in 96% of pairs. Ten phonon energies were 37% too low, largely as they leave out the ions beyond the cell.", "light": "Missed. All 16 energies were too low, by 0.45 eV on average (17%; DD-r²SCAN's missed by 12% and HISS's by 11%) and by up to 1.3 in ZnO, though changes over 0.2 eV within a host all had the right sign. Ten widths in GaN were within 11% on average, but their order was unreliable.", "cross_sections": "Missed badly. 30 of 44 got a value. The 16 that release under three times their relaxation energy were off by a median factor of 10, and by up to 10⁵. The other 14 were off by a median factor of about 6,000, and by up to 10¹⁰ or more, nearly all too low, as were all 7 at attractive centres.", "barriers": "Missed. The cross-sections' own had a value for only 11, which missed by 0.02 eV on average, or as much as their size. Of the 16 classical barriers on the curves, 8 were under 0.1 eV, and the rest were 0.12 to 2.3 eV. So a high barrier or a small cross-section here doesn't show that the real capture is slow."}, "known_error": "A random sample, of 69 levels of 25 defects, was repeated in HSE06 in a cell about twice as large, at one k-point. In gaps over 2 eV the levels moved by 0.3% of the gap on average, the relaxation energies by 1.5% of their mean and the barriers by 5% of theirs. In narrower gaps those were 1.3%, 7% and 27%, the last mostly in a few cases. Cross-sections typically moved under twofold, but at worst by over 10⁵ (in Ge). By the later, fuller set of those repeats, about one in nine distances between the minima, and one in seven Huang–Rhys factors, moved by 10% or more. Searching 26 crossings in all coordinates changed their barriers by about 20% of their mean, and lowered 5 by over 0.1 eV. In a small cell, VASP's HSE06 repeated 172 sums of the two relaxation energies to 0.3% of their mean in the wider gaps, and to 0.5% in the narrower. In one more it ended in another electronic state, and was 55% higher. A barrier that rests on an extended curve is rough. Searching 61 defects again, with three times the random moves, found a lower state at 7 of their 183 stable charges (4%).", "definitions": "Q is the mass-weighted distance along the straight line from the higher charge's minimum (x = 0) to the lower's (x = 1). A charge's relaxation energy is its energy at the other's structure above its own minimum. Its phonon energy is from the cell's curvature along Q about that minimum, and its Huang–Rhys factor counts the phonons in its relaxation. A barrier on the curves is the least classical energy at which the two states meet, with the carrier at its band's edge. Tunnelling or a crossing off the line can make a real activation energy far lower, and a repulsive centre's field adds to it. Marcus's is (released − λ)²/4λ, for the mean relaxation energy λ, where the two are within twofold. A capture is inverted if it releases more than the final charge's relaxation energy. Light's energies are vertical ones, between the level and that band's edge. They're given where they lie in the gap and both charges keep the carrier on the defect, and don't show that it glows. A width is at half height, for a Gaussian. It takes one vibration along the line for all those in the cell, and so is narrower than they would give wherever soft and stiff ones both take part. A cross-section is for direct capture by many phonons alone, into one final structure, and is the coefficient over √(3kT/m), with the density-of-states mass. It leaves out capture through excited or hydrogen-like states, other vibrations, Auger capture and light, so a real one can be far larger. The carrier is taken to be in its band, though many oxides trap holes by themselves. A host's atom between the sites, with an empty site beside it, has sometimes just swung aside by about 1 Å, with its bonds whole. A small v is a vacancy.", "notes_with_values_in_HSE06_unless_they_name_another_method": ["Some of these results are doubtful; see the notes after them."], "band_gap_eV": {"HSE06": 3.14, "DD-r²SCAN": 3.5, "HISS": 3.68, "r²SCAN": 2.61}, "level_above_valence_band_eV": {"HSE06": 0.43, "DD-r²SCAN": 0.6, "HISS": 0.78, "r²SCAN": 0.1}, "distance_between_the_minima_u½Å": {"HSE06": 3.09, "DD-r²SCAN": 3.0, "HISS": 3.21, "r²SCAN": 2.92}, "longest_move_of_an_atom_Å": {"HSE06": 0.36, "DD-r²SCAN": 0.34, "HISS": 0.37, "r²SCAN": 0.34}, "part_of_each_relaxation_energy_from_ions_beyond_the_cell_eV": 0.09, "states": [{"charge": 3, "net_spin_μB": 1, "structure_in_HSE06": "One F lies 0.53 Å from a 4-fold site of C, with 3 Si at 1.86 to 2.42 Å. One N lies on a 4-fold site of C, with 4 Si at 1.84 to 1.91 Å. Those two atoms are 3.62 Å apart.", "relaxation_energy_eV": {"HSE06": 1.11, "DD-r²SCAN": 1.13, "HISS": 1.29, "r²SCAN": 0.97}, "phonon_energy_meV": {"HSE06": 29, "DD-r²SCAN": 30, "HISS": 31, "r²SCAN": 29}, "Huang_Rhys_factor": {"HSE06": 36.0, "DD-r²SCAN": 36.0, "HISS": 39.0, "r²SCAN": 31.0}}, {"charge": 2, "net_spin_μB": 0, "structure_in_HSE06": "One F lies 0.85 Å from a 4-fold site of C, with 2 Si at 1.79 to 1.80 Å. One N lies on a 4-fold site of C, with 4 Si at 1.88 to 1.89 Å. Those two atoms are 3.85 Å apart.", "relaxation_energy_eV": {"HSE06": 0.86, "DD-r²SCAN": 0.89, "HISS": 0.99, "r²SCAN": 0.79}, "phonon_energy_meV": {"HSE06": 34, "DD-r²SCAN": 34, "HISS": 35, "r²SCAN": 33}, "Huang_Rhys_factor": {"HSE06": 24.0, "DD-r²SCAN": 24.0, "HISS": 26.0, "r²SCAN": 22.0}}], "electron_capture": {"reaction": "F_C–N_C(+3) + e⁻ → F_C–N_C(+2)", "centre": "attractive", "energy_released_eV": {"HSE06": 2.71, "DD-r²SCAN": 2.9, "HISS": 2.9, "r²SCAN": 2.51}, "barrier_on_the_curves_eV": {"HSE06": "not found, as the level stops moving", "DD-r²SCAN": "not found, as the level stops moving", "HISS": "not found, as the level stops moving", "r²SCAN": "not found, as the level stops moving"}, "Marcus's_barrier_eV": {"HSE06": 0.76, "DD-r²SCAN": 0.88, "HISS": 0.68, "r²SCAN": 0.76}, "emitted_light_eV": {"HSE06": 1.85, "DD-r²SCAN": 2.01, "HISS": 1.91, "r²SCAN": 1.72}, "its_width_at_0_K_eV": {"HSE06": 0.33, "DD-r²SCAN": 0.35, "HISS": 0.35, "r²SCAN": 0.33}, "no_cross_section": "The curves give none."}, "hole_capture": {"reaction": "F_C–N_C(+2) + h⁺ → F_C–N_C(+3)", "centre": "repulsive", "energy_released_eV": {"HSE06": 0.43, "DD-r²SCAN": 0.6, "HISS": 0.78, "r²SCAN": 0.1}, "barrier_on_the_curves_eV": {"DD-r²SCAN": 0.06, "HISS": 0.05}, "Marcus's_barrier_eV": {"HSE06": 0.08, "DD-r²SCAN": 0.04, "HISS": 0.03, "r²SCAN": 0.17}, "absorbed_light_that_frees_the_carrier_eV": {"HSE06": 1.29, "DD-r²SCAN": 1.49, "HISS": 1.77, "r²SCAN": 0.89}, "doubts_on_the_cross_section": "A point charge overstates the repulsion of so heavy or weakly screened a carrier.", "direct_multiphonon_cross_section_at_300_K_cm²": {"HSE06": 1.4e-21, "DD-r²SCAN": 8e-21, "HISS": 1.4e-20, "r²SCAN": 2.3e-23}, "its_range_among_the_hybrids_in_decades": 1.0, "in_HSE06": {"coupling_eV_per_u½Å": 0.014, "coupling_taken_at": "F_C–N_C(+3)", "Sommerfeld_factor_at_300_K": 2.2e-05, "coefficient_at_300_K_cm³_per_s": 1.3e-14, "cross_section_cm²": {"150 K": 6.8e-24, "450 K": 1.6e-20}, "its_activation_energy_near_300_K_eV": 0.17}}, "agreement_between_methods": {"the_level_lies": {"in the gap's lower half": "HSE06, DD-r²SCAN, HISS and r²SCAN"}, "the_electron's_capture_is": {"inverted": "HSE06, DD-r²SCAN, HISS and r²SCAN"}, "the_hole's_capture_is": {"not inverted": "HSE06, DD-r²SCAN, HISS and r²SCAN"}, "range_of_λ_among_the_hybrids_as_percent_of_its_mean": 15}, "atoms_in_HSE06": {"orbital_that_takes_the_carrier": "By Löwdin's projections at x = 0.5 and one k-point, which can make like atoms differ, it has 36% on Si1 (mostly p) and 20% on Si7 (mostly p), and 7% on the half of the atoms that is furthest from the defect.", "columns": "atom | place at x = 0, in Å from the defect's middle | move to x = 1, in Å | moments at x = 0 and 1, in μB | Bader charges likewise", "nearest_atoms": ["F1 | -0.14 1.08 -1.45 | -0.29 0.03 -0.21 | 0.08 0.00 | -0.98 -1.00", "N1 | 0.14 -1.08 1.45 | 0.02 0.03 0.02 | 0.04 0.00 | -2.39 -2.39", "Si1 | 0.16 -1.22 -0.39 | 0.14 0.25 -0.01 | 0.37 0.00 | 2.36 2.06", "Si2 | -1.59 1.75 -0.49 | -0.04 0.01 -0.01 | 0.03 0.00 | 2.90 2.91", "Si3 | 1.71 -1.96 2.06 | 0.00 0.01 0.00 | 0.01 0.00 | 2.90 2.91", "Si4 | -1.44 -1.95 2.05 | 0.03 0.02 -0.01 | 0.01 0.00 | 2.90 2.90", "Si5 | 0.10 0.79 -3.32 | -0.04 0.01 -0.04 | 0.02 0.00 | 2.91 2.94", "Si6 | 0.14 0.74 2.01 | 0.02 0.01 0.02 | 0.03 0.00 | 2.90 2.90", "Si7 | 1.93 1.76 -0.40 | -0.19 -0.27 0.01 | 0.08 0.00 | 2.71 2.27", "C1 | 1.66 3.41 -1.14 | -0.04 -0.12 0.02 | 0.00 0.00 | -2.84 -2.78", "C2 | -1.40 -1.91 -1.11 | 0.07 0.10 0.01 | 0.03 0.00 | -2.83 -2.77", "C3 | 1.68 1.61 1.40 | 0.02 0.00 0.06 | 0.02 0.00 | -2.85 -2.87", "C4 | 1.69 -1.93 -1.11 | 0.03 0.00 0.00 | 0.05 0.00 | -2.85 -2.86", "C5 | 3.22 0.73 -1.14 | 0.04 -0.02 0.02 | 0.01 0.00 | -2.85 -2.86", "Si8 | 4.79 1.65 -0.50 | -0.01 -0.02 0.00 | 0.01 0.00 | 2.84 2.86"]}, "curves_in_HSE06": {"columns": "x | Q in u½Å | the cell's energy in eV above its own minimum, of F_C–N_C(+3) | of F_C–N_C(+2). Brackets mark a point that the curve leaves out, as one charge's electrons are changing their state there or before it, and a dash one that wasn't obtained.", "points": ["-1.51 | -4.67 | 2.612 | (3.853)", "-1.14 | -3.52 | 1.419 | 2.671", "-0.77 | -2.39 | 0.621 | 1.841", "-0.38 | -1.17 | 0.143 | 1.225", "0.00 | 0.00 | 0.000 | 0.769", "0.25 | 0.77 | 0.061 | 0.497", "0.50 | 1.55 | 0.247 | 0.253", "0.75 | 2.32 | 0.569 | 0.072", "1.00 | 3.09 | 1.020 | 0.000", "1.36 | 4.21 | (1.493) | 0.195", "1.62 | 5.00 | – | 0.635", "1.88 | 5.82 | – | 1.440", "2.13 | 6.59 | – | 2.654"]}, "host_crystal": {"primitive_cell_Å": ["3.0779 0.0000 0.0000", "-1.5390 2.6655 0.0000", "0.0000 0.0000 10.0772"], "supercell_matrix": [[0, 4, 0], [2, -1, -1], [-5, -2, 0]], "nearest_image_Å": 12.3, "means_over_directions_in_r²SCAN": {"optical_permittivity": 6.64, "static_permittivity": 10.0, "mean_longitudinal_optical_phonon_meV": 121}, "masses_of_one_band_and_valley_in_HSE06": {"electron": {"density_of_states": 0.35, "harmonic_mean": 0.34}, "hole": {"density_of_states": 1.6, "harmonic_mean": 0.68}}}, "notes_on_the_results": {"notes_with_values_in_HSE06_unless_they_name_another_method": ["This F_C–N_C(+3) lies 0.07 eV above the lowest that was found at that charge, and so is metastable. The level between the two charges' lowest states is at 0.49 eV from the valence band's edge.", "F_C–N_C(+3) is never the lowest charge (a negative U), by at least 0.17 eV: +4 and +2 are equal at 0.66 eV from the valence band's edge, though their lowest states and its own aren't all on one kind of site.", "In the search for starts this pair at +3 and +2 lay above its separated parts at every Fermi level, so there it isn't bound, and would last only while they can't move.", "In HSE06, DD-r²SCAN, HISS and r²SCAN the level stops moving along the line before it reaches the conduction band. An excited state, which an extended curve may follow, or other motions could still take it there, so this doesn't show that electrons are captured slowly.", "In r²SCAN the curves leave out one or more points at or between the minima, from where the energy or slope breaks from their trend, so barriers beyond that are less sure."]}, "run_times": ["HSE06 relaxation and search for lower electronic states in our DFT code, 4 runs (160 atoms): 24 to 40 s each on one H100.", "HSE06 in our DFT code: both charges' relaxations, the points of both curves, and the searches for lower electronic states (160 atoms): 213 s on one H100.", "HSE06 relaxation of the perfect supercell, and band edges in the primitive cell, in our DFT code (160 atoms): 17 s on one H200.", "HSE06 electron–phonon couplings with the band edges in our DFT code (160 atoms): 151 s on one H100.", "DD-r²SCAN in our DFT code: both charges' relaxations, the points of both curves, and the searches for lower electronic states (160 atoms): 342 s on one H100.", "DD-r²SCAN relaxation of the perfect supercell, and band edges in the primitive cell, in our DFT code (160 atoms): 17 s on one H200.", "HISS in our DFT code: both charges' relaxations, the points of both curves, and the searches for lower electronic states (160 atoms): 254 s on one H100.", "HISS relaxation of the perfect supercell, and band edges in the primitive cell, in our DFT code (160 atoms): 24 s on one H200.", "r²SCAN in our DFT code: both charges' relaxations, the points of both curves, and the searches for lower electronic states (160 atoms): 1,575 s on 32 vCPUs (AMD EPYC 9755).", "r²SCAN relaxation of the perfect supercell, and band edges in the primitive cell, in our DFT code (160 atoms): 28 s on 32 vCPUs (AMD EPYC)."]}